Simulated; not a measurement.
{"fragment": "Ti(N(CH3)2)3", "formula": "TiC6H18N3", "face": "TiN(100)", "about": "Part of a network of reactions for the thermal atomic layer deposition of TiN on itself. The slab was cut from the crystal at rev-vdW-DF2's lattice (a = 4.230 Å), and is 6.4 Å thick, with its lowest 50% of atoms held and N and Ti outermost. In rev-vdW-DF2 it had the lowest surface energy of 6 endings with the film's own formula, of 6 low-index faces that aren't polar, each in its smallest cell. In rev-vdW-DF2's tests of this slab with Cl, CO and an adatom, a finer k-mesh than the energies' moved an energy of adsorption by up to 0.03 eV (1.4%), a wider cell (where the site was the same) by 0.010 eV (0.5%), and more held layers by 0.12 eV (6.2%), where the percentages are of those energies' mean size. Its low work function can bring the program's warning of density in the vacuum, but 7.5 Å more vacuum moved the energies of NH₃, NH₂ and Br by under 0.001 eV (0.1% of their binding). Vibrations are taken on a rigid slab, so by the reduced mass the stretch of a bond to one of its N, other than H's, can be a quarter or more too low.", "method": "Plane-wave PAW DFT. rev-vdW-DF2 made the structures and vibrations, from starts that learned potentials proposed, and r²SCAN+rVV10, optB88-vdW and RPBE are single points on those structures. optB88-vdW is close kin to rev-vdW-DF2, so their agreement shows little, and RPBE has no dispersion, so it binds large fragments too weakly. A star marks what is adsorbed. Each fragment is alone in its cell on a clean face, where a film that grows is crowded and rough. Energies are electronic, with no zero-point energy unless they say so. The slab is Ti60N60, with its lowest 60 atoms held, in a cell of 1.34 nm² by 25 Å, with a dipole correction. Its k-mesh is 2×2 shifted for structures and 2×2 shifted for energies, which are extrapolated from a Gaussian smearing of 0.2 eV. Each energy had a search for lower electronic states. rev-vdW-DF2's also tested for a magnet, and the other methods have spin only where it found one. Free molecules and solids were relaxed in rev-vdW-DF2 too, in cells and meshes of their own, and each method has one cutoff for them and the slab. Atoms count as bonded within 1.22 times the sum of their covalent radii plus 0.1 Å, and hollows of different stacking aren't told apart. Wavenumbers are with the slab held still, so by the reduced mass the stretch of a bond to one of its atoms is too low, by up to about half where that atom is much the lighter.", "search": "The learned potential PET-MAD relaxed 112 starts, which were made by docking it at random sites. It then tried 96 changes to the lowest. Another learned potential relaxed 144 more starts. DFT relaxed 4 of the proposed structures.", "known_errors": ["Against 9 binding energies of H, O and small molecules on Ru, Rh and Ir, derived from measurements, the mean absolute error was 0.33 eV (29% of the mean size) in rev-vdW-DF2, 0.49 (43%) in r²SCAN+rVV10, 0.33 (29%) in optB88-vdW and 0.29 (25%) in RPBE. In rev-vdW-DF2, all of them were too strong. RPBE's error is mostly that of NH₃ and two alkanes, which it binds too weakly or not at all. In rev-vdW-DF2, 7 differences between them of over 0.2 eV (0.61 on average) were 25% off, and 100% had the right sign. So rev-vdW-DF2 missed our pass mark (0.2 eV and 25%, with differences under 50% off and 85% right in sign). Trends between faces are barely tested. No measured case had a halogen, a precursor or a large ligand, or was on Mo or a compound.", "In all 26 whole reactions that were checked against tabulated enthalpies (of metal halides, carbonyls and RuO₄), all four methods put the way from the gaseous precursor to the film too far uphill, by a mean 1.6 to 1.9 eV a molecule (47% to 57% of the mean size). Their spread doesn't show this error, and how it's shared among the steps is unknown.", "A random 75 early fragments were searched again, about three times as hard and from another seed. In rev-vdW-DF2 that found a state over 0.1 eV lower (3% of a mean formation energy) in 6 of them, by at most 0.8 eV. The larger ones among them had had about 50 to 65 starts on PET-MAD, where later ones have 112."], "formation_energy_eV": {"reaction": "Ti(solid) + 6 CH4(g) + 3 NH3(g) → Ti(N(CH3)2)3* + 7.5 H2(g)", "rev-vdW-DF2": 2.24, "r²SCAN+rVV10": 2.58, "optB88-vdW": 1.77, "RPBE": 5.86, "range": "4.09 eV, 131% of their mean size (0.81 eV without RPBE)", "signs": "agree"}, "in_rev-vdW-DF2": {"bonded": "Ti to 1 N and 4 Ti; N to 1 Ti (×2)", "bonds_to_the_slab_Å": {"Ti1–N(s)": [1.98], "Ti1–Ti(s)": [2.86, 2.87, 3.3, 3.31], "N6–Ti(s)": [2.28], "N24–Ti(s)": [2.28]}, "own_bonds_Å": {"Ti1–N6": 2.05, "C2–N6": 1.47, "N6–C7": 1.46, "Ti1–N15": 1.92, "C11–N15": 1.45, "Ti1–C16": 2.65, "N15–C16": 1.46, "Ti1–N24": 2.05, "C20–N24": 1.47, "N24–C25": 1.46}, "bader_charge_e": 0.02, "bader_charges_e": {"Ti1": 1.76, "C2": 0.32, "N6": -1.16, "C7": 0.32, "C11": 0.34, "N15": -1.14, "C16": 0.31, "C20": 0.32, "N24": -1.16, "C25": 0.32}, "work_function_eV": {"clean": 3.18, "with_it": 2.68}, "d_band_centre_of_the_bonded_atoms_when_clean_eV": 0.79, "largest_move_of_a_slab_atom_Å": 0.17, "wavenumbers_cm-1": "52 69 77 89 96 120 132 134 156 170 187 189 211 221 229 242 253 271 288 292 306 310 311 344 364 401 402 511 520 553 905 906 912 1018 1021 1046 1057 1060 1062 1092 1097 1106 1109 1110 1148 1197 1200 1237 1367 1374 1387 1390 1398 1399 1404 1406 1411 1422 1428 1430 1435 1438 1444 1446 1461 1465 2816 2817 2840 2845 2849 2854 2870 2884 2886 2893 2895 2897 2898 2994 3003 3005 3008 3011", "poses_and_their_eV_above_it_on_the_structures_mesh": [["Ti to 1 N and 4 Ti; N to 1 Ti (×2)", 0.0], ["Ti to 1 N and 3 Ti; N to 1 Ti (×3)", 0.15], ["Ti to 1 N and 3 Ti; N to 1 Ti (×2)", 0.15]], "structure_Å": "Ti1 0.00 0.00 2.07; C2 2.61 1.06 2.87; H3 3.46 1.74 2.60; H4 2.88 0.05 2.53; H5 2.54 1.07 3.97; N6 1.36 1.53 2.25; C7 1.05 2.83 2.84; H8 0.17 3.28 2.35; H9 1.90 3.52 2.70; H10 0.84 2.76 3.92; C11 0.71 -2.83 3.41; H12 -0.06 -3.39 3.98; H13 1.67 -2.96 3.95; H14 0.81 -3.28 2.42; N15 0.36 -1.44 3.29; C16 0.21 -0.79 4.59; H17 1.14 -0.83 5.18; H18 -0.06 0.28 4.48; H19 -0.60 -1.26 5.19; C20 -2.82 -0.30 2.86; H21 -3.87 -0.11 2.58; H22 -2.77 -0.26 3.96; H23 -2.57 -1.32 2.53; N24 -1.92 0.69 2.25; C25 -2.26 1.99 2.84; H26 -2.07 2.02 3.93; H27 -3.34 2.20 2.69; H28 -1.69 2.80 2.36; Ti(s) -1.81 0.74 -0.03; Ti(s) 1.25 1.50 -0.03; Ti(s) -1.03 -2.24 -0.13; Ti(s) 1.96 -1.50 -0.13; N(s) 0.09 -0.35 0.12"}, "run_times": ["a search for a fragment's poses with the learned potential PET-MAD (148 atoms): 1,073 s on 16 vCPUs (Intel Xeon).", "relaxations with a learned potential, and not DFT (148 atoms): 22 s on one shared H100.", "rev-vdW-DF2 relaxation of a slab, 5 runs (120 to 148 atoms): 53 to 642 s each on 16 vCPUs (AMD EPYC).", "rev-vdW-DF2 single point on a slab, with a search for lower electronic states, 3 runs (120 to 148 atoms): 85 to 1,030 s each on 16 vCPUs (AMD EPYC, Intel Xeon).", "r²SCAN+rVV10 single point on a slab, with a search for lower electronic states, 2 runs (120 to 148 atoms): 297 to 363 s each on 16 vCPUs (Intel Xeon).", "optB88-vdW single point on a slab, with a search for lower electronic states, 2 runs (120 to 148 atoms): 63 to 79 s each on 16 vCPUs (AMD EPYC, Intel Xeon).", "RPBE single point on a slab, with a search for lower electronic states, 2 runs (120 to 148 atoms): 45 to 56 s each on 16 vCPUs (AMD EPYC, Intel Xeon).", "rev-vdW-DF2 force constants of an adsorbate by finite differences in the DFT code, 5 runs (148 atoms): 679 to 1,153 s each on 16 vCPUs (AMD EPYC, Intel Xeon)."]}